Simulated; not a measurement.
{"reaction": "TaF4(NHtBu) → TaF4 + NHtBu", "what": "Loss of NHtBu from (tert-butylamido)tetrafluorotantalum as a radical, in the gas", "ligands": {"NHtBu": "tert-butylamido"}, "about": "Each species is calculated as one uncharged molecule in vacuum, in its lowest form found, whatever its form in a real solid, liquid or vapour. Molecules are chosen to fill series, and some have never been made.", "series": ["Loss of X from TaF4X as a radical, in the gas"], "method": {"program": "The DFT code, in Gaussian basis sets, with all electrons and scalar relativity (X2C).", "structures": "Shapes, conformers and spins were searched with the learned potential OrbMol-v2. The lowest few of each spin were then relaxed in PBE0-D3(BJ), which also gave the harmonic vibrations. That used x2c-TZVPPall on C and H, and the energies' basis on other atoms.", "energies": "Single points on those structures, each with a search for lower electronic states, in x2c-TZVPPall (quadruple zeta from K on) with added diffuse functions, and with no counterpoise correction. Open shells are unrestricted, and so is a singlet where that lowers it. Each species has the spin that is lowest in ωB97M-V, which is the main method. ωB97M(2) is a double hybrid. Its second-order term can fail badly for a partly filled d shell, above all in the first row.", "CCSD(T)": "On restricted Hartree–Fock orbitals, in x2c-TZVPPall, plus MP2's change on going to x2c-QZVPPall with added diffuse functions. Hf to Hg instead have cc-pwCVTZ-PP and cc-pwCVQZ-PP, with core potentials. The valence is correlated, with any shells just under it, and the rest is frozen. It isn't extrapolated to a complete basis.", "thermal_terms": "An ideal gas at 1 bar, of rigid rotors with PBE0-D3(BJ)'s unscaled harmonic vibrations. The entropy of modes under about 100 cm⁻¹ is damped by Grimme's formula. Only one conformer counts, so entropies and free energies of floppy molecules are rough. All the methods share these terms, and the spin–orbit shift.", "charges_and_bond_orders": "Intrinsic charges and spin populations come from the DFT code's own form of intrinsic atomic orbitals, and bond orders are Wiberg–Mayer indices in similar orbitals.", "spin_orbit_coupling": "Its shift is that of self-consistent two-component PBE0, in a triple-zeta basis with spin–orbit core potentials on heavy atoms. A light degenerate radical has its first-order lowering instead, and a free F, Cl or Br atom has its hydride's shift plus that lowering (an atom's from the DFT code's built-in PBE atom)."}, "check_against_measurements": "This reaction counts as unchecked, as the check had too few cases like it. On 30 measured transition metals' bond enthalpies (nearly all to F, Cl or methyl, and none of them to Zr or Hf), ωB97M-V is off by a mean of 18 kJ/mol (4.8%), and passes the marks that were set beforehand.", "check_of_the_search": "Of 139 random reactions that were searched again, with 2.5 times the effort and other random starts, 0 of 263 species and 2 of 32 saddles came out over 4 kJ/mol lower. The largest fall in a barrier was 41 kJ/mol (13%). The reaction enthalpies moved by a mean of 0.1 kJ/mol (0.04%). That leaves out 1 whose repeat hadn't ended.", "products_less_reactants": {"enthalpy_at_298_K_kJ_per_mol": {"ωB97M-V": 382.6, "PBE0-D3(BJ)": 373.7, "r²SCAN-D4": 370.6, "ωB97M(2)": 395.1, "CCSD(T)": 394.3}, "agreement": "The 5 values agree on its sign. They span 25 kJ/mol, or 6% of ωB97M-V's.", "its_parts_kJ_per_mol": {"ωB97M-V electronic energy": 394.9, "spin–orbit shift": -1.0, "PBE0-D3(BJ) zero-point energy": -12.7, "heating to 298 K": 1.4}, "PBE0-D3(BJ)_entropy_at_298_K_J_per_mol_K": 194, "ωB97M-V_Gibbs_energy_at_1_bar_kJ_per_mol": {"298 K": 325, "500 K": 283, "700 K": 242}, "D3(BJ)_dispersion's_part_of_PBE0's_value_kJ_per_mol": 15.1}, "the_broken_bond_in_PBE0-D3(BJ)": {"ligand": "NHtBu", "distances_Å": {"Ta–N": 1.932}, "bond_order": 1.16, "relaxed_force_constant_N_per_m": 415, "ligand's_intrinsic_charge_e": -0.17, "ligand's_Bader_charge_e": -0.4, "electronic_energy_to_part_the_unrelaxed_fragments_kJ_per_mol": 449, "their_relaxation_afterwards_kJ_per_mol": {"the rest": -48, "the ligand": -15}}, "ceilings_on_the_rate": {"method": "A rough ceiling, as no path was searched: the equilibrium constant, times the rate at which the two products would rejoin if every collision of hard spheres 5 Å across did so, and at most kT/h. A barrier to rejoining, a change of spin or the need to line up makes the real rate lower, perhaps by powers of ten. It's the forward rate alone, in the high-pressure limit, so a small molecule at a reactor's pressure can be far slower, and a surface far faster. The rates aren't checked against measurements, and an error of 10 kJ/mol changes one 8-fold at 300 °C. The methods share their entropies, whose error can be tenfold too, and isn't in the spread.", "200 °C": {"log10_of_the_rate_per_s": {"ωB97M-V": -22.2, "PBE0-D3(BJ)": -21.2, "r²SCAN-D4": -20.8, "ωB97M(2)": -23.6, "CCSD(T)": -23.5}, "spread_across_methods_in_powers_of_ten": 2.7, "in_ωB97M-V": {"set_by": "the products' parting", "ΔH_kJ_per_mol": 381, "log10_of_the_prefactor_of_exp(−ΔH/RT)_per_s": 19.9}}, "300 °C": {"log10_of_the_rate_per_s": {"ωB97M-V": -14.8, "PBE0-D3(BJ)": -14.0, "r²SCAN-D4": -13.7, "ωB97M(2)": -15.9, "CCSD(T)": -15.8}, "spread_across_methods_in_powers_of_ten": 2.2, "in_ωB97M-V": {"set_by": "the products' parting", "ΔH_kJ_per_mol": 380, "log10_of_the_prefactor_of_exp(−ΔH/RT)_per_s": 19.8}}, "400 °C": {"log10_of_the_rate_per_s": {"ωB97M-V": -9.6, "PBE0-D3(BJ)": -8.9, "r²SCAN-D4": -8.7, "ωB97M(2)": -10.6, "CCSD(T)": -10.5}, "spread_across_methods_in_powers_of_ten": 1.9, "in_ωB97M-V": {"set_by": "the products' parting", "ΔH_kJ_per_mol": 379, "log10_of_the_prefactor_of_exp(−ΔH/RT)_per_s": 19.8}}}, "species": [{"species": "TaF4(NHtBu)", "name": "(tert-butylamido)tetrafluorotantalum", "formula": "C4H10F4NTa", "spin": "singlet", "starts_relaxed": {"by the learned potential": 32, "by DFT, until clearly higher": 2}, "in_PBE0-D3(BJ)": {"bonds_to_the_centre": [{"ligand": "F", "count": 2, "distances_Å": {"Ta–F": 1.865}, "bond_order": 0.79, "relaxed_force_constant_N_per_m": 442, "ligand's_intrinsic_charge_e": -0.48}, {"ligand": "F", "count": 2, "distances_Å": {"Ta–F": 1.88}, "bond_order": 0.79, "relaxed_force_constant_N_per_m": 425, "ligand's_intrinsic_charge_e": -0.48}, {"ligand": "NHtBu", "count": 1, "distances_Å": {"Ta–N": 1.932}, "bond_order": 1.16, "relaxed_force_constant_N_per_m": 415, "ligand's_intrinsic_charge_e": -0.17}], "angles_degrees": {"F–Ta–F": [90, 127, 180], "F–Ta–N": [89, 91, 117]}, "centre's_charge_e": {"intrinsic": 2.1, "Bader": 3.12}, "dipole_moment_D": 3.57, "highest_filled_level_eV": -8.15, "orbital_gap_eV": 6.05, "zero_point_energy_kJ_per_mol": 386.3, "entropy_at_298_K_J_per_mol_K": 477, "strongest_harmonic_infrared_bands_[cm⁻¹,km/mol]": [[637, 148], [646, 132], [678, 169], [699, 89], [1234, 115]], "atoms_Å": "Ta 0.000 0.000 0.000; F 0.765 -0.572 1.602; F -1.780 -0.200 -0.520; F -0.421 1.652 0.793; F 0.419 -1.655 -0.795; C 2.347 2.814 -0.341; C 1.638 2.233 -1.559; C 2.611 2.146 -2.727; C 0.445 3.100 -1.947; N 1.183 0.855 -1.266; H 2.714 3.817 -0.564; H 1.670 2.883 0.510; H 3.198 2.191 -0.060; H 3.472 1.523 -2.471; H 2.980 3.139 -2.986; H 2.124 1.727 -3.611; H -0.269 3.173 -1.126; H -0.066 2.683 -2.816; H 0.779 4.109 -2.195; H 1.603 0.183 -1.897"}}, {"species": "TaF4", "name": "tantalum tetrafluoride", "formula": "F4Ta", "spin": "doublet", "⟨S²⟩_in_ωB97M-V": 0.751, "starts_relaxed": {"by the learned potential": 16, "by DFT, until clearly higher": 5}, "in_PBE0-D3(BJ)": {"bonds_to_the_centre": [{"ligand": "F", "count": 4, "distances_Å": {"Ta–F": 1.857}, "bond_order": 0.85, "relaxed_force_constant_N_per_m": 473, "ligand's_intrinsic_charge_e": -0.47}], "angles_degrees": {"F–Ta–F": [97, 140]}, "centre's_charge_e": {"intrinsic": 1.87, "Bader": 2.7}, "centre's_intrinsic_spin_population": 0.96, "dipole_moment_D": 0.0, "highest_filled_level_eV": -6.6, "orbital_gap_eV": 3.92, "zero_point_energy_kJ_per_mol": 21.7, "entropy_at_298_K_J_per_mol_K": 340, "strongest_harmonic_infrared_bands_[cm⁻¹,km/mol]": [[161, 44], [672, 56], [682, 401]], "atoms_Å": "Ta 0.000 0.000 0.000; F 0.083 1.720 -0.693; F -1.391 0.309 1.191; F 1.829 -0.321 0.011; F -0.521 -1.708 -0.510"}}, {"species": "NHtBu", "name": "tert-butylaminyl radical", "formula": "C4H10N", "smiles": "CC(C)(C)[NH]", "spin": "doublet", "⟨S²⟩_in_ωB97M-V": 0.754}], "run_times": ["search over shapes, conformers and spins, with the learned potential OrbMol-v2, 3 runs (5 to 20 atoms): 16 to 163 s each on 4 vCPUs (AMD EPYC).", "PBE0-D3(BJ) relaxations and vibrations, in the DFT code (20 atoms): 650 s on 8 vCPUs (AMD EPYC).", "single points in four functionals, with PBE0's charges and bond orders, in the DFT code (20 atoms): 253 s on 8 vCPUs (AMD EPYC).", "PBE0-D3(BJ) relaxations and vibrations, in the DFT code, 2 runs (5 to 15 atoms): 48 to 732 s each on 4 vCPUs (AMD EPYC).", "single points in four functionals, with PBE0's charges and bond orders, in the DFT code, 2 runs (5 to 15 atoms): 60 to 65 s each on 4 vCPUs (AMD EPYC).", "PBE0 single points without and with spin–orbit coupling, in the DFT code (20 atoms): 28 s on 8 vCPUs (AMD EPYC).", "CCSD(T) in a triple-zeta basis, and MP2 in a quadruple-zeta one, in the DFT code (20 atoms): 35 s on one H200.", "PBE0 single points without and with spin–orbit coupling, in the DFT code, 2 runs (5 to 15 atoms): 18 to 109 s each on 4 vCPUs (AMD EPYC).", "CCSD(T) in a triple-zeta basis, and MP2 in a quadruple-zeta one, in the DFT code (5 atoms): 168 s on 8 vCPUs (AMD EPYC).", "CCSD(T) in a triple-zeta basis, and MP2 in a quadruple-zeta one, in the DFT code (15 atoms): 133 s on 16 vCPUs (AMD EPYC).", "PBE0-D3(BJ) single points of the two unrelaxed fragments, in the DFT code (5 atoms): 14 s on 8 vCPUs (AMD EPYC)."]}